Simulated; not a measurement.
{"formula": "Sr2LaGa11O20", "space_group": "Cm", "property": "orbital make-up of the electronic states", "method": {"name": "r²SCAN, with Löwdin's projections of the states", "program": "our DFT code", "known_error": "In our tests on 61 crystals, our DFT code and VASP agreed within 0.05 eV on a centre and 1 point on a share nine times in ten, but another choice of orbitals often changes a share by 10 to 60% of itself, and typically moves a centre by 0.1 eV, or by 0.3 for an early metal's d and 0.7 for a metal's p."}, "notes": ["Our DFT code projects the states on free atoms' orbitals, made orthogonal by Löwdin's method, and our own script averages over energy, so counts and shares are approximate.", "A shell's centre is the mean energy of the middle 80% of its filled states, over all its element's atoms, and its marks are the means around their 10% and 90% points. Its count includes its share of the bonds, so a formally empty shell has one too.", "What a shell has below the lowest energy that is counted, as in the 2s bands of N, O and F, is left out, so its count can be short.", "Energies are from the valence-band top, and states are counted down to −12 eV, or −17 for Ga 4s. A shell may have gaps between its marks, so its centre is a mean and needn't be a level. Weight in a distant band can pull a mark far out, and the centre too.", "The shares of the highest filled and the lowest empty state are means over any states that are degenerate with them. Those within 0.3 eV can differ, since a flatter band nearby can outweigh that state.", "The empty d shell of Sr is projected on for the shares, and not for the counts.", "The d shells of Sr and La are wide enough to take in part of the neighbours' states, so their weight in the filled states can be too high.", "The f shell of La is empty in the free atom, so its count is mixed in from other states, and its weight in the filled states depends much on the projection.", "The remaining notes are on the crystal's structure and ground state.", "The gap in r²SCAN is typically 20 to 30% too narrow, by our tests."], "caution": "Some of these results are doubtful; see the notes after them.", "values": {"filled_shells": {"La 5d": {"electrons_per_atom": 1.0, "centre_eV": -2.44, "lower_mark_eV": -4.8, "upper_mark_eV": -0.9}, "La 4f": {"electrons_per_atom": 0.2, "centre_eV": -1.66, "lower_mark_eV": -4.1, "upper_mark_eV": -0.4}, "Ga 4s": {"electrons_per_atom": 0.5, "centre_eV": -5.37, "lower_mark_eV": -7.1, "upper_mark_eV": -3.4}, "Ga 4p": {"electrons_per_atom": 0.8, "centre_eV": -3.16, "lower_mark_eV": -5.0, "upper_mark_eV": -1.5}, "O 2p": {"electrons_per_atom": 5.0, "centre_eV": -2.05, "lower_mark_eV": -4.9, "upper_mark_eV": -0.4}}, "shares_within_0.3_eV_of_the_valence_band_top_percent": {"O 2p": 96, "Ga 4p": 1, "the rest": 3}, "shares_within_0.3_eV_of_the_conduction_band_bottom_percent": {"Ga 4s": 29, "O 2p": 10, "Ga 4p": 3, "Sr 4d": 1, "the rest": 56}, "shares_of_the_highest_filled_state_percent": {"O 2p": 97, "Ga 4p": 1, "the rest": 2}, "shares_of_the_lowest_empty_state_percent": {"Ga 4s": 30, "O 2p": 7, "Ga 4p": 1, "Sr 4d": 1, "the rest": 61}}, "structure": {"cell": {"a": 15.292, "b": 11.657, "c": 5.089, "beta": 108.03}, "sites": [["Sr", "2a", -0.004, 0, 0.0175], ["Sr", "2a", 0.2738, 0, 0.2961], ["La", "2a", 0.5632, 0, 0.5754], ["Ga", "2a", 0.7781, 0, 0.2927], ["Ga", "4b", 0.1384, 0.1353, 0.6445], ["Ga", "4b", 0.1421, 0.2829, 0.1303], ["Ga", "4b", 0.28, 0.3675, 0.7909], ["Ga", "4b", 0.4203, 0.2861, 0.4495], ["Ga", "4b", 0.4235, 0.1372, 0.9317], ["O", "2a", 0.1935, 0, 0.7876], ["O", "2a", 0.3811, 0, 0.7705], ["O", "2a", 0.7083, 0, 0.9053], ["O", "2a", 0.8433, 0, 0.678], ["O", "4b", 0.0206, 0.1344, 0.6529], ["O", "4b", 0.0421, 0.3642, 0.9158], ["O", "4b", 0.1352, 0.1395, 0.2789], ["O", "4b", 0.1952, 0.3836, 0.4101], ["O", "4b", 0.2044, 0.2479, 0.8809], ["O", "4b", 0.3552, 0.3822, 0.1761], ["O", "4b", 0.3572, 0.2492, 0.6983], ["O", "4b", 0.4325, 0.1414, 0.3013]], "relaxed_in": "r²SCAN", "starting_structure": "a calculated one from the Materials Project"}, "ground_state": {"method": "r²SCAN", "program": "our DFT code", "energy_above_hull_meV_per_atom": 8, "magnetic_order": "none"}, "notes_on_the_results": {"notes": ["The rest of the states lies in shells that aren't named, such as most elements' outer s, or in no orbital, as between the atoms. At the conduction-band bottom it is so large that the named shells are a poor description. Most metals' empty p shells aren't projected on, so their neighbours' counts and shares take in part of that weight."]}, "run_times": {"this_property": ["Our DFT code, r²SCAN single point with density of states, 2 runs (34 atoms, 45 k-points, 432-point k-mesh for the density of states): 2.7 to 2.9 min each on 16 vCPUs (AMD EPYC).", "Of these, the runs added for the analysis of the shells (methods run: r²SCAN) used 47 vCPU-minutes.", "Of these, the runs added for the analysis of the band edges (methods run: r²SCAN) used 43 vCPU-minutes.", "A calculation may also rest on runs that weren't added for it."]}}